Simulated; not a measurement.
{"formula": "SnSO4", "space_group": "Pnma", "property": "surface energy and band edges", "of": {"face": "(0 0 1)", "termination": "O, with O at 0.46 Å and S at 1.03 Å beneath it as cut"}, "method": {"name": "r²SCAN+rVV10 on a slab, with HSE06 for the band edges that are marked so", "program": "dft", "known_error": "In our tests on ten faces, ionisation energies were on average 0.4 eV off in HSE06 and 0.8 in r²SCAN, and up to 1.1 and 1.7 too low (MgO), and seven faces' affinities 0.3 and 0.4 eV off on average, and up to 0.9 and 1.2; the surface energy is untested."}, "notes": ["Layers, chains or molecules can stay where the learned potential left them, with forces under the limit, so the outer atoms' moves are unsure.", "The cut breaks 4.3 Sn–O (2.24 Å) bonds per nm², besides 4.3 Sn–O (2.88 Å) contacts, for the two new faces together.", "The slab is bare and stoichiometric. A learned potential (PET-OMat) chose its cut and starting positions, from which r²SCAN+rVV10 relaxed it, with its middle held. A reconstruction may have been missed.", "The values leave out spin–orbit coupling.", "The remaining notes are on the crystal's structure and ground state.", "The gap in r²SCAN+rVV10 is typically 20 to 30% too narrow, by our tests."], "values": {"surface_energy_J_per_m2": 0.4, "ionisation_energy_eV": 7.7, "electron_affinity_eV": 3.25, "ionisation_energy_hse06_eV": 8.16, "electron_affinity_hse06_eV": 2.89, "gap_at_face_eV": 4.46, "tensile_surface_stress_averaged_over_directions_N_per_m": 0.2, "outer_atoms_move_out_from_slab_middle_A": {"O": 0.04}}, "structure": {"cell": {"a": 8.75, "b": 5.339, "c": 7.093}, "sites": [["Sn", "4c", 0.2153, 0.25, 0.2167], ["S", "4c", 0.0775, 0.25, 0.6767], ["O", "4c", 0.2014, 0.25, 0.5317], ["O", "4c", 0.4244, 0.25, 0.9036], ["O", "8d", 0.1002, 0.0229, 0.7963]], "relaxed_in": "r²SCAN+rVV10", "starting_structure": "a calculated one from the Materials Project", "slab": {"atoms": 72, "thickness_A": 21.3, "surface_cell": {"a": 5.34, "b": 8.75, "gamma": 90.0}}}, "ground_state": {"method": "r²SCAN+rVV10", "program": "dft", "energy_above_hull_meV_per_atom": 54, "magnetic_order": "none"}, "notes_on_the_results": {"notes": ["Another cut of this face gives 0.36 J/m².", "The remaining notes are on the crystal's structure and ground state.", "The crystal's relaxation began in space group P2_1/c with 24 atoms in the primitive cell, and ended within 0.03 Å of the higher symmetry of space group Pnma."]}, "run_times": {"this_property": ["The learned potential PET-OMat, first guess at the structure, which DFT may not use (24 atoms): 8 s on 4 vCPUs (Intel Xeon).", "The learned potential PET-OMat, screening and relaxations of candidate slabs, 4 runs: from 2.9 min (at most 128 atoms, 1 face) to 13 min (at most 128 atoms, 12 faces) on 16 vCPUs (AMD EPYC), summing to 27 min.", "r²SCAN+rVV10 relaxation in a fixed cell, 8 runs (cell with vacuum): from 25 s (48 atoms, 6 k-points, 6 steps) to 63 s (72 atoms, 6 k-points, 11 steps) on 16 vCPUs (AMD EPYC), summing to 5.0 min.", "r²SCAN+rVV10 single point, 13 runs: from 8 s (24 atoms, 48 k-points) to 33 s (72 atoms, 12 k-points, cell with vacuum) on 16 vCPUs (AMD EPYC), summing to 4.3 min.", "r²SCAN+rVV10 single point, 2 runs (24 atoms): 14 s (36 k-points) and 17 s (40 k-points) on 4 vCPUs (AMD EPYC).", "r²SCAN+rVV10 single point with band energies, 4 runs (72 atoms, cell with vacuum): from 52 s (12 k-points, bands at 29 k-points) to 67 s (12 k-points, bands at 22 k-points) on 16 vCPUs (AMD EPYC), summing to 4.0 min.", "r²SCAN+rVV10 single point with band energies (24 atoms, 24 k-points, bands at 1 k-point): 12 s on 4 vCPUs (AMD EPYC).", "HSE06 single point with band energies (24 atoms, 24 k-points, bands at 2 k-points): 33 s on 16 vCPUs (AMD EPYC).", "HSE06 single point, 4 runs (48 atoms, 6 k-points, cell with vacuum): 52 to 90 s each on 16 vCPUs (AMD EPYC), summing to 4.9 min.", "Together these used 12 vCPU-hours.", "These runs were for 4 cuts of its faces together."]}}